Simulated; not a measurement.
{"formula": "Ba3Zn2Ga2", "space_group": "C2/m", "property": "relaxed structure and formation energy", "method": {"name": "r²SCAN", "program": "dft", "known_error": "On alloys and other crystals with few anions or none in our tests, it missed measured formation enthalpies by 0.05 eV per atom and volumes by 1.5% on average. Its competing phases and elements may have used any of our builds. Put on one zero, their energies agreed within 0.13 meV per atom in nine of ten, but about one magnetic run in fifty ended in another state."}, "notes": ["A learned potential took the relaxation's first steps, and DFT finished it. No distortion of lower symmetry was looked for, except any that an order of spins or orbitals brings, so the crystal may be unstable against one.", "The hull is built from a list of measured and predicted phases of these elements, in the same method. Most of those were relaxed by a learned potential and then loosely by DFT, which in a few left the potential's cell as it was.", "The states at the Fermi level are averaged over about 0.1 eV.", "A label such as Ba1 counts that element's sites, in the structure's order.", "The formation energy is relative to bcc Ba, hcp Zn and α-Ga.", "Our list of phases has no other structure of this formula, so none was compared."], "structure": {"cell": {"a": 11.507, "b": 5.15, "c": 8.098, "beta": 109.12}, "sites": [["Ba", "2a", 0, 0, 0], ["Ba", "4i", 0.1906, 0, 0.6395], ["Zn", "4i", 0.3087, 0, 0.0798], ["Ga", "4i", 0.4968, 0, 0.6531]], "relaxed_in": "r²SCAN", "before_relaxation": {"source": "a calculated one from the Alexandria database", "space_group": "C2/m", "cell": {"a": 11.793, "b": 5.152, "c": 8.105, "beta": 109.64}, "sites": [["Ba", "2a", 0, 0, 0], ["Ba", "4i", 0.1858, 0, 0.637], ["Zn", "4i", 0.3096, 0, 0.0776], ["Ga", "4i", 0.49, 0, 0.6546]]}}, "values": {"formation_energy_eV_per_atom": -0.319, "energy_above_hull_meV_per_atom": 61, "cohesive_energy_eV_per_atom": 2.42, "band_gap_eV": 0.0, "states_at_fermi_level_per_eV_per_atom": 0.78, "unenhanced_sommerfeld_coefficient_mJ_per_K2_per_mol_of_atoms": 1.83, "density_g_per_cm3": 5.0, "volume_Å3_per_atom": 32.39, "magnetic_order": "none", "dimensions_of_bonding": 3, "is_polar": false, "nearest_neighbours_Å": {"Ga–Ga": 2.5, "Zn–Ga": 2.55, "Ba–Zn": 3.37}, "neighbours": {"Ba1": "6 Zn (2 at 3.40 and 4 at 3.58 Å) and 4 Ga at 3.80 Å", "Ba2": "3 Zn (1 at 3.37 and 2 at 3.43 Å), 5 Ga (2 at 3.43, 1 at 3.49 and 2 at 3.68 Å) and 2 Ba at 3.95 Å", "Zn": "1 Ga at 2.55 Å, 2 Zn at 3.00 Å and 6 Ba at 3.37 to 3.58 Å", "Ga": "1 Ga at 2.50 Å, 1 Zn at 2.55 Å (Ga–Ga–Zn 122°) and 7 Ba at 3.43 to 3.80 Å"}, "lowest_mixture_of_other_formulas": [{"formula": "Ba8Ga7", "space_group": "P2_13", "share_of_atoms": 0.612, "formation_energy_eV_per_atom": -0.468, "structure_is_from": "the Materials Project"}, {"formula": "BaZn5", "space_group": "Cmcm", "share_of_atoms": 0.227, "formation_energy_eV_per_atom": -0.26, "structure_is_from": "the Materials Project"}, {"formula": "Ba2Zn3", "space_group": "Immm", "share_of_atoms": 0.16, "formation_energy_eV_per_atom": -0.215, "structure_is_from": "Alexandria"}], "energy_above_that_mixture_meV_per_atom": 61}, "notes_on_the_results": {"notes": ["No lower state came from starting with parallel or opposed spins."]}, "run_times": {"relaxation_and_ground_state": ["The learned potential PET-MAD, first guess at the structure, which DFT may not use (7 atoms): 12 s on 4 vCPUs (AMD EPYC).", "r²SCAN single point, 7 runs (7 atoms): from 10 s (200 k-points, light settings) to 40 s (180 k-points, spin-polarised, light settings) on 4 vCPUs (AMD EPYC), summing to 2.4 min.", "r²SCAN single point, 4 runs: from 9 s (7 atoms, 450 k-points) to 23 s (14 atoms, 90 k-points, spin-polarised, light settings) on 16 vCPUs (AMD EPYC), summing to 56 s.", "r²SCAN relaxation (7 atoms, 192 k-points, 5 steps): 12 s on 16 vCPUs (AMD EPYC).", "r²SCAN single point with band energies (7 atoms, 192 k-points, bands at 282 k-points): 14 s on 16 vCPUs (AMD EPYC).", "Together these used 32 vCPU-minutes."]}}